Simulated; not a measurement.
{"formula": "La8Co3Au2", "space_group": "C2/m", "property": "relaxed structure and formation energy", "method": {"name": "r²SCAN", "program": "dft", "known_error": "On alloys and other crystals with few anions or none in our tests, it missed measured formation enthalpies by 0.05 eV per atom and volumes by 1.5% on average. Its competing phases and elements may have used any of our builds. Put on one zero, their energies agreed within 0.13 meV per atom in nine of ten, but about one magnetic run in fifty ended in another state."}, "notes": ["A learned potential took the relaxation's first steps, and DFT finished it. No distortion of lower symmetry was looked for, except any that an order of spins or orbitals brings, so the crystal may be unstable against one.", "The values with spin–orbit coupling rest on a further run, with no atom moved. All the others leave it out.", "The hull is built from a list of measured and predicted phases of these elements, in the same method. Most of those were relaxed by a learned potential and then loosely by DFT, which in a few left the potential's cell as it was.", "In our tests the cohesive energies of 22 transition metals missed by 0.4 eV per atom on average, and a compound carries its elements' errors in proportion.", "The states at the Fermi level are averaged over about 0.1 eV.", "A label such as La1 counts that element's sites, in the structure's order.", "The formation energy is relative to double hcp La, ferromagnetic fcc Co (lower in r²SCAN than its usual form) and fcc Au.", "Our list of phases has no other structure of this formula, so none was compared.", "r²SCAN puts the magnetic metals Cr, Fe and Co too low in energy beside many of their compounds, so one that has been made can seem unstable, most of all where that element is among its competing phases. In our tests, the formation energies of CoSb, Co₂P, Zr₂Co, HfCo₂, FeGe, FeSi and Cr₃Si lay about 0.1 to 0.2 eV per atom above measured ones, but those of Pt's alloys with Cr or Fe (CrPt₃, FePt, FePt₃ and Fe₃Pt) lay about as far below."], "values": {"formation_energy_eV_per_atom": -0.213, "energy_above_hull_meV_per_atom": 114, "cohesive_energy_eV_per_atom": 4.25, "band_gap_eV": 0.0, "states_at_fermi_level_per_eV_per_atom": 0.94, "unenhanced_sommerfeld_coefficient_mJ_per_K2_per_mol_of_atoms": 2.23, "density_g_per_cm3": 6.88, "volume_Å3_per_atom": 31.23, "magnetic_order": "none", "formation_energy_with_spin_orbit_eV_per_atom": -0.217, "band_gap_with_spin_orbit_eV": 0.0, "states_at_fermi_level_with_spin_orbit_per_eV_per_atom": 0.96, "dimensions_of_bonding": 3, "is_polar": false, "nearest_neighbours_Å": {"La–Co": 2.67, "La–Au": 3.12}, "neighbours": {"La1": "3 Co (1 at 2.81 and 2 at 2.82 Å), 1 Au at 3.14 Å and 9 La at 3.85 to 4.01 Å", "La2": "2 Co at 2.67 Å (95° apart), 1 Au at 3.13 Å and 7 La at 3.61 to 4.01 Å", "La3": "2 Co at 2.73 and 2.81 Å (94° apart), 2 Au at 3.12 and 3.13 Å and 8 La at 3.77 to 4.08 Å", "Co1": "6 La (4 at 2.73 and 2 at 2.81 Å) [octahedron]", "Co2": "6 La (2 at 2.67, 2 at 2.81 and 2 at 2.82 Å) [octahedron, angles 85 to 94°]", "Au": "6 La (2 at 3.12, 3 at 3.13 and 1 at 3.14 Å) [trigonal prism]"}, "shortest_distances_of_other_pairs_Å": {"Co–Co": 3.94}, "lowest_mixture_of_other_formulas": [{"formula": "La2Au", "space_group": "Pnma", "share_of_atoms": 0.462, "formation_energy_eV_per_atom": -0.632, "structure_is_from": "the Materials Project"}, {"formula": "LaCo", "space_group": "P6_3/mmc", "share_of_atoms": 0.41, "formation_energy_eV_per_atom": -0.07, "structure_is_from": "our own calculations"}, {"formula": "La4Co", "space_group": "I4_1/amd", "share_of_atoms": 0.128, "formation_energy_eV_per_atom": -0.05, "structure_is_from": "Alexandria"}], "energy_above_that_mixture_meV_per_atom": 114}, "structure": {"cell": {"a": 15.229, "b": 8.009, "c": 6.992, "beta": 107.8}, "sites": [["La", "4i", 0.1083, 0, 0.4055], ["La", "4i", 0.3949, 0, 0.5686], ["La", "8j", 0.1094, 0.2356, 0.9038], ["Co", "2a", 0, 0, 0], ["Co", "4h", 0, 0.2542, 0.5], ["Au", "4i", 0.2594, 0, 0.8275]], "relaxed_in": "r²SCAN", "before_relaxation": {"source": "a calculated one from the Alexandria database", "space_group": "C2/m", "cell": {"a": 15.35, "b": 8.016, "c": 6.997, "beta": 107.78}, "sites": [["La", "4i", 0.1075, 0, 0.4036], ["La", "4i", 0.3938, 0, 0.5724], ["La", "8j", 0.1084, 0.2389, 0.9017], ["Co", "2a", 0, 0, 0], ["Co", "4h", 0, 0.2537, 0.5], ["Au", "4i", 0.2571, 0, 0.8273]]}}, "notes_on_the_results": {"notes": ["No lower state came from starting with parallel or opposed spins."]}, "run_times": {"relaxation_and_ground_state": ["The learned potential PET-OMat, first guess at the structure, which DFT may not use (13 atoms): 12 s on 4 vCPUs (AMD EPYC).", "r²SCAN single point (13 atoms, 30 k-points, spin-polarised): 72 s on 4 vCPUs (Intel Xeon).", "r²SCAN single point, 20 runs (13 atoms): from 10 s (120 k-points, light settings) to 1.7 min (120 k-points, spin-polarised, light settings) on 16 vCPUs, summing to 13 min.", "r²SCAN relaxation (13 atoms, 120 k-points, 6 steps): 23 s on 16 vCPUs (AMD EPYC).", "r²SCAN single point with band energies (13 atoms, 120 k-points, bands at 150 k-points): 27 s on 16 vCPUs (AMD EPYC).", "r²SCAN single point with density of states (13 atoms, 48 k-points, 384-point k-mesh for the density of states): 31 s on 16 vCPUs (AMD EPYC).", "r²SCAN+SOC single point with density of states (13 atoms, 48 k-points, 384-point k-mesh for the density of states): 77 s on 16 vCPUs (AMD EPYC).", "Together these used 4.2 vCPU-hours."]}}